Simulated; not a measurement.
{"formula": "CsSmSe4", "space_group": "P4/nbm", "property": "effective masses", "method": {"name": "r²SCAN+rVV10 without spin–orbit coupling or phonons, as the bare bands' conductivity masses, averaged over each edge's carriers at 300 K", "program": "Our DFT code and BoltzTraP2 26.3.1", "known_error": "We have no test with 4f electrons in the core, and in our tests against HSE06 with spin–orbit coupling, r²SCAN's mean masses were 8% off for the electrons of 12 semiconductors and 13% off for the holes of nine, which were mostly too light."}, "notes": ["A carrier's mass is the harmonic mean over directions.", "The distance to the next band is the least at one k-point, among the states within 0.1 eV of the edge.", "Real 4f levels, which are left out, can lie within the gap, and then take the place of a band edge.", "Values are capped at 50 mₑ. A heavier mass is only rough, and the interpolation's noise can make it far too light.", "Coordinates of k are in the reciprocal axes of the conventional cell.", "The remaining notes are on the crystal's structure and ground state.", "Sm is calculated as trivalent, with its 4f electrons held in the core, so their moment and levels are left out. Its PAW file is pslibrary's, regenerated with an added f projector that was set by agreement with VASP.", "Sm's empty 4f level may really lie below the conduction band, and narrow the gap."], "caution": "The crystal's structure or ground state is in some doubt; see the notes after the results.", "values": {"electron_mass_mₑ": 0.49, "electron_masses_by_direction_mₑ": {"in the ab plane": 0.35, "along c": 2.4}, "electron_density_of_states_mass_mₑ": 1.8, "effective_density_of_conduction_states_at_300_K_per_cm3": 6.1e+19, "conduction_bottom_at": "near k = (0.28, 0.28, 0.01)", "distance_to_the_next_conduction_band_eV": 0.37, "hole_mass_mₑ": 0.47, "hole_masses_by_direction_mₑ": {"in the ab plane": 0.31, "along c": "over 50"}, "hole_density_of_states_mass_mₑ": 1.1, "effective_density_of_valence_states_at_300_K_per_cm3": 3e+19, "valence_top_at": "Γ", "distance_to_the_next_valence_band_eV": 0.72}, "structure": {"origin_choice": 2, "cell": {"a": 6.332, "c": 8.951}, "sites": [["Cs", "2a", 0.25, 0.25, 0], ["Sm", "2b", 0.25, 0.25, 0.5], ["Se", "8m", 0.1161, 0.8839, 0.3056]], "relaxed_in": "r²SCAN+rVV10", "starting_structure": "a calculated one from the Alexandria database"}, "ground_state": {"method": "r²SCAN+rVV10", "program": "our DFT code", "energy_above_hull_meV_per_atom": 0, "magnetic_order_without_4f_moments": "none"}, "notes_on_the_results": {"notes": ["Holes, whose edge lies at Γ: 0.31 mₑ in the ab plane and 130 along c, with a harmonic mean of 0.47. Their density-of-states mass, with all bands and valleys, is 1.12 mₑ. At the edge's own wavevector, the next band lies 0.81 eV lower. Among the states within 0.1 eV of the edge, that vertical distance falls to about 0.72 eV.", "The remaining notes are on the crystal's structure and ground state.", "At its size, the gap in r²SCAN+rVV10 is typically 20 to 40% too narrow, by our tests, and can be under half the real one."]}, "run_times": {"this_property": ["Our DFT code, r²SCAN+rVV10 single point with band energies, 2 runs (12 atoms, 64 k-points): 20 s (bands at 1 k-point) and 30 s (bands at 24 k-points) on 4 vCPUs (Intel Xeon).", "Our DFT code, r²SCAN+rVV10 single point with band energies, 5 runs (12 atoms, 64 k-points): from 18 s (bands at 145 k-points) to 50 s (bands at 252 k-points) on 16 vCPUs (Intel Xeon), summing to 2.5 min.", "BoltzTraP2, band interpolation and Boltzmann transport (12 atoms, 5 bands, 625 irreducible k-points): 9 s on 4 vCPUs (Intel Xeon).", "Together these used 44 vCPU-minutes."]}}